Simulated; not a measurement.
{"formula": "GaAl2P3", "space_group": "Cc", "property": "point defect", "of": {"defect": "Gd on Ga's site"}, "method": {"name": "HSE06 supercell at one k-point, with the atoms held where r²SCAN left them after a search in PBEsol, and corrected for its size, with the 4f electrons of Gd held in the core, as many as Gd³⁺ has", "program": "VASP 6.6.1, with our DFT code for the band gap and the permittivities, and pydefect 0.10.1 for the correction", "known_error": "This sort of defect wasn't checked systematically, but donors' levels deeper than 0.1 eV were 0.3 eV from measured ones on average, and anion vacancies' 0.5 eV; any level at which the 4f shell of Gd gains or loses an electron is missing, and so is any charge that needs one."}, "notes": ["The 4f electrons of Gd are held in the core, so any band edge, level or trapping that they would bring is left out.", "An electron that might trap itself beside it wasn't sought. Only the nearest neighbours are listed, so longer bonds may be left out.", "The remaining notes are on the crystal's structure and ground state.", "The gap in r²SCAN is typically 20 to 30% too narrow, by our tests."], "values": {"host_band_gap_eV": 2.29, "stable_charges": [0], "transition_levels": []}, "structure": {"cell": {"a": 6.702, "b": 11.606, "c": 6.701, "beta": 109.48}, "sites": [["Ga", "4a", 0, 0.083, 0], ["Al", "4a", 0.0002, 0.2499, 0.5001], ["Al", "4a", 0.4996, 0.0834, 0.5], ["P", "4a", 0.3749, 0.4168, 0.1252], ["P", "4a", 0.3752, 0.2503, 0.6251], ["P", "4a", 0.3749, 0.0834, 0.125]], "relaxed_in": "r²SCAN", "starting_structure": "a calculated one from the Alexandria database"}, "ground_state": {"method": "r²SCAN", "program": "our DFT code", "energy_above_hull_meV_per_atom": 3, "magnetic_order": "none"}, "notes_on_the_results": {"notes": ["Charges from +2 to −4 were calculated, in a supercell of 48 atoms whose images lie 10.2 Å apart. There, at one mean-value k-point, away from Γ, VASP relaxed 26 defect structures with PBEsol, and then, with r²SCAN, the best at each charge that the defect held. A relaxation stops, often at its first step in the second functional, once it is predicted to gain under 4 meV more in the first or 8 meV in the second, and that gain is counted. One that runs out of steps may have up to 50 meV left. The size correction (after Kumagai and Oba) uses a static permittivity of 10.1.", "VASP then ran HSE06 on two of the defect's structures and on the perfect cell, with the atoms held. Those are the states that were stable in r²SCAN or might become so, and the hybrid hasn't tested any other charge. The valence-band top is the perfect cell's highest level, moved by r²SCAN's step from its k-point to the true top, and the gap of 2.3 eV is HSE06's by our DFT code.", "The defect is neutral at every Fermi level, with no level found in the gap. No positive state was found to be stable in the gap. No negative state was found to be stable in the gap (though the crossing (0/−1) lies only 0.21 eV inside the conduction band).", "Counting from the valence-band top, the study from r²SCAN's energies, in the same gap, has no level in the gap.", "At a charge of 0, it has 4 P at 2.66 to 2.69 Å, where Ga had 4 P at 2.37 Å."]}, "run_times": {"this_property": ["Our DFT code, r²SCAN single point (12 atoms, 36 k-points): 8 s on 4 vCPUs (AMD EPYC).", "Our DFT code, HSE06 single point with band energies (12 atoms, 36 k-points, bands at 2 k-points): 63 s on 16 vCPUs (AMD EPYC).", "Our DFT code, r²SCAN single point with band energies (12 atoms, 84 k-points, bands at 4 k-points): 11 s on 4 vCPUs (AMD EPYC).", "Our DFT code, r²SCAN DFPT Γ-point phonons, permittivity and Born charges with their ground state (12 atoms, 4×4×4 k-mesh, 6×6×6 k-mesh for the density and further k-points of its own for the field's response): 83 s on 16 vCPUs (AMD EPYC).", "pydefect, finite-size charge corrections, 31 runs: 2 to 3 s each on 4 vCPUs, summing to 69 s.", "Its runs, timed or not, include those on the perfect crystal, and the semilocal search for the defect's structures."]}}